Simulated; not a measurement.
{"formula": "Sc2TiSnC", "space_group": "P4/mmm", "property": "magnetic ground state among collinear orders", "method": {"name": "r²SCAN", "program": "dft", "known_error": "On metals with no moment on V to Ni or in an f shell in our tests, it told rightly whether a magnet has a net moment or is an antiferromagnet in 4 of 7, gave moments to 7 of 18 that have no magnetic order, and made weak magnets' moments several times too large. Its competing phases and elements may have used any of our builds. Put on one zero, their energies agreed within 0.13 meV per atom in nine of ten, but about one magnetic run in fifty ended in another state."}, "notes": ["The moments are spins alone, and a site's is that within a sphere whose radius is about 0.4 of its atom's shortest bond.", "The values with spin–orbit coupling rest on a further run, with no atom moved and the spins started along c. All the others leave it out.", "r²SCAN can give a metal moments that are too large, or that the real one lacks, and can choose the wrong order."], "caution": "Some of these results are doubtful; see the notes after them.", "structure": {"cell": {"a": 4.525, "c": 4.257}, "sites": [["Sc", "2e", 0, 0.5, 0.5], ["Ti", "1a", 0, 0, 0], ["Sn", "1c", 0.5, 0.5, 0], ["C", "1b", 0, 0, 0.5]], "relaxed_in": "r²SCAN", "starting_structure": "a calculated one from the Alexandria database"}, "values": {"magnetic_order": "antiferromagnetic", "kind_of_order_is_decided_in_this_method": true, "net_moment_μB_per_formula_unit": 0.0, "site_moments_μB": {"Ti": [0.54, -0.54], "C": [0.04, -0.04]}, "with_spin_orbit": {"sizes_of_spin_moments_μB": {"Ti": 0.55}}, "without_it_on_the_same_k_points": {"sizes_of_spin_moments_μB": {"Ti": 0.54}}, "list_of_orders": [{"order": "the ground state's order (spins opposed in none of the Ti–Ti pairs at 4.25 Å and all at 4.54 Å)", "energy_meV_per_magnetic_atom": -19.3}, {"order": "spins opposed in all of the Ti–Ti pairs at 4.25 Å and all at 4.54 Å", "energy_meV_per_magnetic_atom": -18.9}, {"order": "spins opposed in none of the Ti–Ti pairs at 4.25 Å and 3/4 at 4.54 Å", "energy_meV_per_magnetic_atom": -17.3}, {"order": "spins opposed in half of the Ti–Ti pairs at 4.25 Å and all at 4.54 Å", "energy_meV_per_magnetic_atom": -16.3}, {"order": "parallel spins (0.7 μB on Ti)", "energy_meV_per_magnetic_atom": 0}]}, "ground_state": {"method": "r²SCAN", "program": "dft", "energy_above_hull_meV_per_atom": 58}, "notes_on_the_results": {"notes": ["By their coarse meshes of k-points, the list's energies can be several meV off.", "Spins are parallel out to 4.26 Å, and opposed in all of the Ti–Ti pairs at 4.52 Å and in all at 6.21 Å. The spins form alternating (110) layers, 3.2 Å apart.", "This is the lowest state found from nine collinear starts. The list's distances and energies, per Ti, are from rougher runs with fewer k-points, on the structure relaxed from parallel spins. With the two compared states relaxed and with the full k-points, this state lies 21 meV per Ti below parallel spins. The list leaves out further states, from −12.8 up."]}}